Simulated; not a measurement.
{"formula": "Ca2Mg2Cu", "space_group": "Cmc2_1", "property": "relaxed structure and formation energy", "method": {"name": "r²SCAN", "program": "dft", "known_error": "On alloys and other crystals with few anions or none in our tests, it missed measured formation enthalpies by 0.05 eV per atom and volumes by 1.5% on average. Its competing phases and elements may have used any of our builds. Put on one zero, their energies agreed within 0.13 meV per atom in nine of ten, but about one magnetic run in fifty ended in another state."}, "notes": ["A learned potential took the relaxation's first steps, and DFT finished it. No distortion of lower symmetry was looked for, except any that an order of spins or orbitals brings, so the crystal may be unstable against one.", "The hull is built from a list of measured and predicted phases of these elements, in the same method. Most of those were relaxed by a learned potential and then loosely by DFT, which in a few left the potential's cell as it was.", "In our tests the cohesive energies of 22 transition metals missed by 0.4 eV per atom on average, and a compound carries its elements' errors in proportion.", "The states at the Fermi level are averaged over about 0.1 eV.", "A label such as Ca1 counts that element's sites, in the structure's order.", "The formation energy is relative to fcc Ca, hcp Mg and fcc Cu.", "Our list of phases has no other structure of this formula, so none was compared."], "values": {"formation_energy_eV_per_atom": -0.055, "energy_above_hull_meV_per_atom": 67, "cohesive_energy_eV_per_atom": 2.35, "band_gap_eV": 0.0, "states_at_fermi_level_per_eV_per_atom": 0.54, "unenhanced_sommerfeld_coefficient_mJ_per_K2_per_mol_of_atoms": 1.28, "density_g_per_cm3": 2.45, "volume_Å3_per_atom": 26.03, "magnetic_order": "none", "dimensions_of_bonding": 3, "is_polar": true, "nearest_neighbours_Å": {"Mg–Cu": 2.78, "Ca–Cu": 3.02}, "neighbours": {"Ca1": "3 Cu (2 at 3.11 and 1 at 3.25 Å), 8 Mg at 3.38 to 4.01 Å and 4 Ca (1 at 3.63, 2 at 3.65 and 1 at 3.77 Å)", "Ca2": "2 Cu at 3.02 Å, 6 Mg at 3.24 to 3.44 Å and 4 Ca (1 at 3.63, 2 at 3.65 and 1 at 3.77 Å)", "Mg1": "2 Cu at 2.78 Å (105° apart), 2 Mg at 3.10 Å and 7 Ca at 3.32 to 4.01 Å [1 more Mg at 3.74 Å]", "Mg2": "2 Cu at 2.81 and 3.07 Å, 2 Mg at 3.10 Å and 7 Ca at 3.24 to 3.69 Å", "Cu": "4 Mg (2 at 2.78, 1 at 2.81 and 1 at 3.07 Å) and 5 Ca (2 at 3.02, 2 at 3.11 and 1 at 3.25 Å)"}, "lowest_mixture_of_other_formulas": [{"formula": "CaMg2", "space_group": "P6_3/mmc", "share_of_atoms": 0.6, "formation_energy_eV_per_atom": -0.131, "structure_is_from": "the Materials Project"}, {"formula": "CaCu", "space_group": "P2_1/m", "share_of_atoms": 0.4, "formation_energy_eV_per_atom": -0.108, "structure_is_from": "the Materials Project"}], "energy_above_that_mixture_meV_per_atom": 67}, "structure": {"cell": {"a": 4.403, "b": 10.895, "c": 10.852}, "sites": [["Ca", "4a", 0, 0.0979, 0], ["Ca", "4a", 0, 0.1914, 0.3346], ["Mg", "4a", 0, 0.1789, 0.6399], ["Mg", "4a", 0, 0.4936, 0.2428], ["Cu", "4a", 0, 0.3966, 1.003]], "relaxed_in": "r²SCAN", "before_relaxation": {"source": "a calculated one from the Alexandria database", "space_group": "Cmc2_1", "cell": {"a": 4.151, "b": 11.495, "c": 11.133}, "sites": [["Ca", "4a", 0, 0.0932, 0], ["Ca", "4a", 0, 0.1895, 0.3295], ["Mg", "4a", 0, 0.1845, 0.6303], ["Mg", "4a", 0, 0.4842, 0.2433], ["Cu", "4a", 0, 0.3996, 0.9981]]}}, "notes_on_the_results": {"notes": ["No lower state came from starting with parallel or opposed spins."]}, "run_times": {"relaxation_and_ground_state": ["The learned potential PET-MAD, first guess at the structure, which DFT may not use (10 atoms): 9 s on 4 vCPUs (AMD EPYC).", "r²SCAN single point, 6 runs (10 atoms): from 17 s (144 k-points, light settings) to 43 s (48 k-points, spin-polarised) on 4 vCPUs (Intel Xeon), summing to 3.5 min.", "r²SCAN single point, 4 runs (spin-polarised, light settings): from 16 s (10 atoms, 144 k-points) to 46 s (20 atoms, 72 k-points) on 16 vCPUs (Intel Xeon), summing to 1.9 min.", "r²SCAN relaxation, 2 runs (10 atoms, 180 k-points): 9 s (2 steps) and 32 s (8 steps) on 16 vCPUs (Intel Xeon).", "r²SCAN single point with band energies (10 atoms, 180 k-points, bands at 182 k-points): 27 s on 16 vCPUs (Intel Xeon).", "Together these used 64 vCPU-minutes."]}}